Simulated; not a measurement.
{"formula": "C8H10CdK2N2", "space_group": "C2/c", "property": "electric field gradients and quadrupole couplings", "method": {"name": "r²SCAN+rVV10", "program": "dft", "known_error": "In our tests on 74 crystals, 83 quadrupole couplings of various elements lay typically 10% from the measured ones, and within 25% four times in five, though small ones can be far off."}, "notes": ["The gradients are for atoms at rest. Vzz is the tensor's principal value of largest size. A coupling is the size of eQVzz/h, for the isotope's tabulated quadrupole moment Q (Stone, IAEA, INDC(NDS)-0833, 2021). A site's number counts its element's sites in the structure's order.", "Our tests had no ²H, and no ¹⁴N in a molecule. Where water or a CH₃, NH₃ or NH₄ group turns, a measured coupling is an average, and can be far smaller.", "The remaining notes are on the crystal's structure and ground state.", "The gap in r²SCAN+rVV10 is typically 20 to 30% too narrow, by our tests."], "caution": "The crystal's structure or ground state is in some doubt; see the notes after the results.", "structure": {"cell": {"a": 14.864, "b": 12.372, "c": 7.214, "beta": 111.24}, "sites": [["K", "4c", 0.25, 0.25, 0], ["K", "4e", 0, 0.1158, 0.25], ["Cd", "4e", 0, 0.8198, 0.25], ["C", "8f", 0.0851, 0.2726, 0.6036], ["C", "8f", 0.1069, 0.0805, 0.9813], ["C", "8f", 0.137, 0.3076, 0.5188], ["C", "8f", 0.1671, 0.0255, 0.1066], ["N", "8f", 0.117, 0.4185, 0.0348], ["H", "8f", 0.0577, 0.387, 0.0539], ["H", "8f", 0.1002, 0.4173, 0.8848], ["H", "8f", 0.1187, 0.4982, 0.0711], ["H", "8f", 0.1819, 0.3382, 0.4436], ["H", "8f", 0.2186, 0.0229, 0.7182]], "relaxed_in": "r²SCAN+rVV10", "starting_structure": "a measured one from the Crystallography Open Database"}, "values": {"sites": {"K1": {"Vzz_1e21_V_per_m2": 1.22, "asymmetry": 0.71, "isotope": "39K", "quadrupole_coupling_size_MHz": 1.78, "highest_NQR_line_MHz": 0.964}, "K2": {"Vzz_1e21_V_per_m2": -0.74, "asymmetry": 0.05, "isotope": "39K", "quadrupole_coupling_size_MHz": 1.08, "highest_NQR_line_MHz": 0.539}, "Cd": {"Vzz_1e21_V_per_m2": 3.25, "asymmetry": 0.56}, "C1": {"Vzz_1e21_V_per_m2": -5.07, "asymmetry": 0.03}, "C2": {"Vzz_1e21_V_per_m2": -4.77, "asymmetry": 0.04}, "C3": {"Vzz_1e21_V_per_m2": -2.83, "asymmetry": 0.06}, "C4": {"Vzz_1e21_V_per_m2": -3.05, "asymmetry": 0.09}, "N": {"Vzz_1e21_V_per_m2": -7.5, "asymmetry": 0.07, "Vzz_axis": "at 65° to the line to its nearest atom, an H", "isotope": "14N", "quadrupole_coupling_size_MHz": 3.71, "highest_NQR_line_MHz": 2.85}, "H1": {"Vzz_1e21_V_per_m2": 3.55, "asymmetry": 0.11, "isotope": "2H", "quadrupole_coupling_size_MHz": 0.245, "highest_NQR_line_MHz": 0.191}, "H2": {"Vzz_1e21_V_per_m2": 3.61, "asymmetry": 0.11, "isotope": "2H", "quadrupole_coupling_size_MHz": 0.25, "highest_NQR_line_MHz": 0.194}, "H3": {"Vzz_1e21_V_per_m2": 3.58, "asymmetry": 0.12, "isotope": "2H", "quadrupole_coupling_size_MHz": 0.247, "highest_NQR_line_MHz": 0.193}, "H4": {"Vzz_1e21_V_per_m2": 3.15, "asymmetry": 0.01, "isotope": "2H", "quadrupole_coupling_size_MHz": 0.218, "highest_NQR_line_MHz": 0.164}, "H5": {"Vzz_1e21_V_per_m2": 3.08, "asymmetry": 0.01, "isotope": "2H", "quadrupole_coupling_size_MHz": 0.213, "highest_NQR_line_MHz": 0.16}}}, "ground_state": {"method": "r²SCAN+rVV10", "program": "dft", "energy_above_hull_meV_per_atom": 421, "magnetic_order": "none"}, "notes_on_the_results": {"notes": ["Among the atoms of N, Vzz lies along 2 different directions.", "By Löwdin's projections, N's p orbital along the axis of Vzz holds 1.79 electrons, and the two across it 1.31 each on average. These counts move charge from anions to cations, so they compare only between sites with like neighbours, and to about 0.03 electron. In our tests such counts followed large changes of a gradient, but not always those of about 10%.", "The remaining notes are on the crystal's structure and ground state.", "Its volume ends 7% smaller than in the measured structure from which it began."]}, "run_times": {"this_property": ["r²SCAN+rVV10 single point with electric field gradients (46 atoms, 75 k-points): 17 s on 16 vCPUs (AMD EPYC).", "r²SCAN+rVV10 single point (46 atoms, 75 k-points): 34 s on 16 vCPUs (AMD EPYC).", "Together these used 14 vCPU-minutes."]}}